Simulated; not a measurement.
{"formula": "Na8GeAs4", "space_group": "Fd-3m", "property": "point defect", "of": {"defect": "Sb on Ge's site"}, "method": {"name": "HSE06 supercell at one k-point, with the atoms held where r²SCAN left them after a search in PBEsol, and corrected for its size", "program": "VASP 6.6.1, with our DFT code for the band gap and the permittivities, and pydefect 0.10.1 for the correction"}, "notes": ["Charges from +1 to −1 were calculated, in a supercell of 52 atoms whose images lie 9.7 Å apart. There, at one mean-value k-point, away from Γ, VASP relaxed eight defect structures with PBEsol, and then, with r²SCAN, the best at each charge that the defect held. A relaxation stops, often at its first step in the second functional, once it is predicted to gain under 4 meV more in the first or 8 meV in the second, and that gain is counted. One that runs out of steps may have up to 50 meV left. The size correction (after Kumagai and Oba) uses a static permittivity of 10.3, from our DFT code's perturbation theory with r²SCAN. That functional gives this crystal a direct gap of only 0.44 eV, so the permittivity is a rough one, from a coarse k-mesh that avoids the points of high symmetry.", "Only the nearest neighbours are listed, so longer bonds may be left out.", "A shallow level's depth isn't the hybrid's own, since the model takes its mass and permittivity from the study in r²SCAN."], "caution": "The crystal's structure or ground state is in some doubt; see the notes after the results.", "structure": {"origin_choice": 2, "cell": {"a": 13.732}, "sites": [["Na", "16c", 0, 0, 0], ["Na", "48f", 0.3986, 0.125, 0.125], ["Ge", "8a", 0.125, 0.125, 0.125], ["As", "32e", 0.2304, 0.2304, 0.2304]], "relaxed_in": "r²SCAN", "starting_structure": "a guess, made by putting other elements into another crystal's structure, and relaxing or resizing it with learned potentials"}, "values": {"host_band_gap_eV": 0.71, "stable_charges": [1, 0], "further_charges_may_be_stable": true, "transition_levels": [{"charges": "+1/0", "above_valence_band_eV": 0.68, "below_conduction_band_eV": 0.02, "kind": "shallow donor"}]}, "ground_state": {"method": "r²SCAN", "program": "our DFT code", "energy_above_hull_meV_per_atom": 0, "magnetic_order": "none"}, "notes_on_the_results": {"notes": ["VASP then ran HSE06 on three of the defect's structures and on the perfect cell, with the atoms held. Those are the states that were stable in r²SCAN or might become so, and the hybrid hasn't tested any other charge. The valence-band top is the perfect cell's highest level, moved by r²SCAN's step from its k-point to the true top, and the gap of 0.7 eV is HSE06's by our DFT code.", "As the Fermi level rises through the gap, the defect's charge goes from +1 to 0. (+1/0) is shallow: no deeper state of its electron was found, and a hydrogen-like model with a calculated band mass of 0.16 free-electron masses binds it by roughly 0.021 eV. No negative state was found to be stable in the gap (but no starting structure put a second electron into the first one's distortion).", "Counting from the valence-band top, the study from r²SCAN's energies, in the same gap, has (+1/0) at 0.60 eV. That study's energy at a charge of 0 isn't plain r²SCAN's, whose self-interaction tends to spread a carrier. The trapped electron's energy is taken from its orbital, as calculated in the same structure without that carrier. Not all of that study's levels are settled.", "At a charge of +1, it has 4 As at 2.60 Å and 4 Na at 3.07 to 3.09 Å, where Ge had 4 As at 2.51 Å and 4 Na at 2.97 Å.", "The remaining notes are on the crystal's structure and ground state.", "In r²SCAN, a gap as narrow as this crystal's is often half the real one, or less."], "on_the_method": {"known_error": "Twenty donors' levels were 0.13 eV from measured ones on average, but the eight deeper than 0.1 eV were 0.3 off and the worst 1.2."}}, "run_times": {"this_property": ["Our DFT code, r²SCAN single point (26 atoms, 16 k-points): 12 s on 4 vCPUs (Intel Xeon).", "Our DFT code, HSE06 single point with band energies (26 atoms, 3×3×3 k-mesh, bands at 1 k-point): 44 s on 32 vCPUs (AMD EPYC).", "Our DFT code, r²SCAN single point with band energies (26 atoms, 3×3×3 k-mesh, bands at 4 k-points): 25 s on 4 vCPUs (Intel Xeon).", "Our DFT code, r²SCAN DFPT permittivity and Born charges with their ground state (26 atoms, 16 k-points): 5.1 min on 16 vCPUs (AMD EPYC).", "Our DFT code, r²SCAN DFPT Γ-point phonons with their ground state (26 atoms, 16 k-points): 27 min on 16 vCPUs (Intel Xeon).", "pydefect, finite-size charge corrections, 15 runs: 2 to 3 s each on 4 vCPUs (AMD EPYC), summing to 37 s.", "Its runs, timed or not, include those on the perfect crystal, and the semilocal search for the defect's structures."]}}